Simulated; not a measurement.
{"reaction": "ZnCl(acac) → Zn(acac) + Cl", "what": "Loss of Cl from (acetylacetonato)chlorozinc as a radical, in the gas", "ligands": {"acac": "acetylacetonato"}, "about": "Each species is calculated as one uncharged molecule in vacuum, in its lowest form found, whatever its form in a real solid, liquid or vapour. Molecules are chosen to fill series, and some have never been made.", "series": ["Loss of X from Zn(acac)X as a radical, in the gas", "Loss of Cl from ZnClZ as a radical, in the gas"], "method": {"program": "The DFT code, in Gaussian basis sets, with all electrons and scalar relativity (X2C).", "structures": "Shapes, conformers and spins were searched with the learned potential OrbMol-v2. The lowest few of each spin were then relaxed in PBE0-D3(BJ), which also gave the harmonic vibrations. That used x2c-TZVPPall on C and H, and the energies' basis on other atoms.", "energies": "Single points on those structures, each with a search for lower electronic states, in x2c-TZVPPall (quadruple zeta from K on) with added diffuse functions, and with no counterpoise correction. Open shells are unrestricted, and so is a singlet where that lowers it. Each species has the spin that is lowest in ωB97M-V, which is the main method. ωB97M(2) is a double hybrid.", "CCSD(T)": "On restricted Hartree–Fock orbitals, in x2c-TZVPPall, plus MP2's change on going to x2c-QZVPPall with added diffuse functions. Hf to Hg instead have cc-pwCVTZ-PP and cc-pwCVQZ-PP, with core potentials. The valence is correlated, with any shells just under it, and the rest is frozen. It isn't extrapolated to a complete basis.", "thermal_terms": "An ideal gas at 1 bar, of rigid rotors with PBE0-D3(BJ)'s unscaled harmonic vibrations. The entropy of modes under about 100 cm⁻¹ is damped by Grimme's formula. Only one conformer counts, so entropies and free energies of floppy molecules are rough. All the methods share these terms, and the spin–orbit shift.", "charges_and_bond_orders": "Intrinsic charges and spin populations come from the DFT code's own form of intrinsic atomic orbitals, and bond orders are Wiberg–Mayer indices in similar orbitals.", "spin_orbit_coupling": "Only degenerate radicals' first-order lowering is counted, from their PBE0 orbitals, or for a free atom from the DFT code's built-in PBE atom."}, "check_against_measurements": "On 36 measured main-group bond enthalpies (nearly all to H, halogens or alkyls, and none of them to Ga or In), ωB97M-V is off by a mean of 10 kJ/mol (3.1%), and passes the marks that were set beforehand. Its changes between like molecules are 18% off, and 40 of the 40 clear ones have the right sign. The other methods' mean errors are PBE0-D3(BJ) 4.7% on 39, r²SCAN-D4 5.4% on 39, ωB97M(2) 3.3%, CCSD(T) 3.3% on 38. Cases that the two ωB97M functionals were probably fitted to don't count for those.", "check_of_the_search": "Of 139 random reactions that were searched again, with 2.5 times the effort and other random starts, 0 of 263 species and 2 of 32 saddles came out over 4 kJ/mol lower. The largest fall in a barrier was 41 kJ/mol (13%). The reaction enthalpies moved by a mean of 0.1 kJ/mol (0.04%). That leaves out 1 whose repeat hadn't ended.", "products_less_reactants": {"enthalpy_at_298_K_kJ_per_mol": {"ωB97M-V": 451.1, "PBE0-D3(BJ)": 443.1, "r²SCAN-D4": 444.9, "ωB97M(2)": 445.1, "CCSD(T)": 447.4}, "agreement": "The 5 values agree on its sign. They span 8 kJ/mol, or 2% of ωB97M-V's.", "its_parts_kJ_per_mol": {"ωB97M-V electronic energy": 457.7, "spin–orbit shift": -3.7, "PBE0-D3(BJ) zero-point energy": -4.9, "heating to 298 K": 1.9}, "PBE0-D3(BJ)_entropy_at_298_K_J_per_mol_K": 136, "ωB97M-V_Gibbs_energy_at_1_bar_kJ_per_mol": {"298 K": 411, "500 K": 382, "700 K": 353}, "D3(BJ)_dispersion's_part_of_PBE0's_value_kJ_per_mol": 4.7}, "the_broken_bond_in_PBE0-D3(BJ)": {"ligand": "Cl", "distances_Å": {"Zn–Cl": 2.101}, "bond_order": 0.48, "relaxed_force_constant_N_per_m": 237, "ligand's_intrinsic_charge_e": -0.71, "ligand's_Bader_charge_e": -0.61, "electronic_energy_to_part_the_unrelaxed_fragments_kJ_per_mol": 452, "their_relaxation_afterwards_kJ_per_mol": {"the rest": -3, "the ligand": 0}}, "ceilings_on_the_rate": {"method": "A rough ceiling, as no path was searched: the equilibrium constant, times the rate at which the two products would rejoin if every collision of hard spheres 5 Å across did so, and at most kT/h. A barrier to rejoining, a change of spin or the need to line up makes the real rate lower, perhaps by powers of ten. It's the forward rate alone, in the high-pressure limit, so a small molecule at a reactor's pressure can be far slower, and a surface far faster. The rates aren't checked against measurements, and an error of 10 kJ/mol changes one 8-fold at 300 °C. The methods share their entropies, whose error can be tenfold too, and isn't in the spread.", "200 °C": {"log10_of_the_rate_per_s": {"ωB97M-V": -32.7, "PBE0-D3(BJ)": -31.8, "r²SCAN-D4": -32.0, "ωB97M(2)": -32.1, "CCSD(T)": -32.3}, "spread_across_methods_in_powers_of_ten": 0.9, "in_ωB97M-V": {"set_by": "the products' parting", "ΔH_kJ_per_mol": 451, "log10_of_the_prefactor_of_exp(−ΔH/RT)_per_s": 17.1}}, "300 °C": {"log10_of_the_rate_per_s": {"ωB97M-V": -24.0, "PBE0-D3(BJ)": -23.3, "r²SCAN-D4": -23.5, "ωB97M(2)": -23.5, "CCSD(T)": -23.7}, "spread_across_methods_in_powers_of_ten": 0.7, "in_ωB97M-V": {"set_by": "the products' parting", "ΔH_kJ_per_mol": 451, "log10_of_the_prefactor_of_exp(−ΔH/RT)_per_s": 17.1}}, "400 °C": {"log10_of_the_rate_per_s": {"ωB97M-V": -17.9, "PBE0-D3(BJ)": -17.3, "r²SCAN-D4": -17.4, "ωB97M(2)": -17.5, "CCSD(T)": -17.6}, "spread_across_methods_in_powers_of_ten": 0.6, "in_ωB97M-V": {"set_by": "the products' parting", "ΔH_kJ_per_mol": 451, "log10_of_the_prefactor_of_exp(−ΔH/RT)_per_s": 17.1}}}, "species": [{"species": "ZnCl(acac)", "name": "(acetylacetonato)chlorozinc", "formula": "C5H7ClO2Zn", "spin": "singlet", "starts_relaxed": {"by the learned potential": 24, "by DFT, until clearly higher": 1}, "in_PBE0-D3(BJ)": {"bonds_to_the_centre": [{"ligand": "Cl", "count": 1, "distances_Å": {"Zn–Cl": 2.101}, "bond_order": 0.48, "relaxed_force_constant_N_per_m": 237, "ligand's_intrinsic_charge_e": -0.71}, {"ligand": "acac", "count": 1, "binds": "by 2 of its 2 possible donor atoms", "distances_Å": {"Zn–O": [1.911, 1.911]}, "sum_of_those_bonds'_orders": 0.45, "ligand's_intrinsic_charge_e": -0.74}], "angles_degrees": {"Cl–Zn–O": [131, 132], "O–Zn–O": [97]}, "centre's_charge_e": {"intrinsic": 1.45, "Bader": 1.26}, "dipole_moment_D": 6.05, "highest_filled_level_eV": -7.41, "orbital_gap_eV": 5.54, "zero_point_energy_kJ_per_mol": 299.7, "entropy_at_298_K_J_per_mol_K": 429, "strongest_harmonic_infrared_bands_[cm⁻¹,km/mol]": [[1439, 287], [1474, 77], [1494, 87], [1580, 513], [1645, 555]], "atoms_Å": "Zn 0.000 0.000 0.000; Cl -1.523 -0.639 1.299; C 3.915 -0.783 -1.218; C 2.573 -0.129 -1.134; O 1.771 -0.655 -0.298; C 2.295 0.974 -1.945; C 1.091 1.684 -1.975; C 0.947 2.848 -2.903; O 0.066 1.431 -1.265; H 4.568 -0.305 -1.945; H 3.783 -1.834 -1.480; H 4.385 -0.758 -0.232; H 3.079 1.308 -2.608; H 0.707 3.739 -2.320; H 0.102 2.668 -3.570; H 1.844 3.028 -3.491"}}, {"species": "Zn(acac)", "name": "(acetylacetonato)zinc", "formula": "C5H7O2Zn", "spin": "doublet", "⟨S²⟩_in_ωB97M-V": 0.751, "starts_relaxed": {"by the learned potential": 24, "by DFT, until clearly higher": 1}, "in_PBE0-D3(BJ)": {"bonds_to_the_centre": [{"ligand": "acac", "count": 1, "binds": "by 2 of its 2 possible donor atoms", "distances_Å": {"Zn–O": [1.966, 1.966]}, "sum_of_those_bonds'_orders": 0.4, "ligand's_intrinsic_charge_e": -0.85}], "angles_degrees": {"O–Zn–O": [95]}, "centre's_charge_e": {"intrinsic": 0.85, "Bader": 0.7}, "centre's_intrinsic_spin_population": 0.83, "dipole_moment_D": 2.73, "highest_filled_level_eV": -5.29, "orbital_gap_eV": 3.17, "zero_point_energy_kJ_per_mol": 294.9, "entropy_at_298_K_J_per_mol_K": 400, "strongest_harmonic_infrared_bands_[cm⁻¹,km/mol]": [[1435, 277], [1472, 69], [1491, 59], [1574, 452], [1645, 534]], "atoms_Å": "Zn 0.000 0.000 0.000; C 4.155 -0.771 -0.267; C 2.798 -0.226 -0.597; O 1.871 -0.570 0.199; C 2.654 0.595 -1.720; C 1.466 1.182 -2.166; C 1.497 2.039 -3.396; O 0.325 1.063 -1.622; H 4.432 -0.451 0.740; H 4.106 -1.862 -0.251; H 4.919 -0.452 -0.973; H 3.545 0.794 -2.298; H 1.139 3.038 -3.142; H 0.803 1.629 -4.132; H 2.491 2.109 -3.833"}}, {"species": "Cl", "name": "chlorine atom", "formula": "Cl", "smiles": "[Cl]", "spin": "doublet", "⟨S²⟩_in_ωB97M-V": 0.752}], "run_times": ["search over shapes, conformers and spins, with the learned potential OrbMol-v2, 2 runs (15 to 16 atoms): 54 to 74 s each on 4 vCPUs (AMD EPYC).", "PBE0-D3(BJ) relaxations and vibrations, in the DFT code, 2 runs (15 to 16 atoms): 186 to 190 s each on 8 vCPUs (AMD EPYC).", "single points in four functionals, with PBE0's charges and bond orders, in the DFT code, 2 runs (15 to 16 atoms): 89 to 165 s each on 8 vCPUs (AMD EPYC).", "PBE0-D3(BJ) relaxations and vibrations, in the DFT code (1 atoms): 5 s on 4 vCPUs (Intel Xeon).", "single points in four functionals, with PBE0's charges and bond orders, in the DFT code (1 atoms): 7 s on 4 vCPUs (Intel Xeon).", "CCSD(T) in a triple-zeta basis, and MP2 in a quadruple-zeta one, in the DFT code (16 atoms): 560 s on 16 vCPUs (AMD EPYC).", "CCSD(T) in a triple-zeta basis, and MP2 in a quadruple-zeta one, in the DFT code, in which at least one calculation stopped for want of memory (15 atoms): 70 s on 16 vCPUs (AMD EPYC).", "CCSD(T) in a triple-zeta basis, and MP2 in a quadruple-zeta one, in the DFT code (15 atoms): 1,011 s on 32 vCPUs (AMD EPYC).", "CCSD(T) in a triple-zeta basis, and MP2 in a quadruple-zeta one, in the DFT code (1 atoms): 4 s on 4 vCPUs (AMD EPYC).", "PBE0-D3(BJ) single points of the two unrelaxed fragments, in the DFT code (15 atoms): 14 s on 4 vCPUs (AMD EPYC)."]}